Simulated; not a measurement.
{"formula": "Al2MoO6", "space_group": "P4_2/mnm", "property": "point defect", "of": {"defect": "interstitial Mo"}, "method": {"name": "HSE06 supercell at one k-point, with the atoms held where r²SCAN left them after a search in PBEsol, and corrected for its size", "program": "VASP 6.6.1, with our DFT code for the band gap and the permittivities, and pydefect 0.10.1 for the correction"}, "notes": ["Each charge's spin was chosen at a k-point that splits degenerate levels, and in PBEsol unless another came close there, so a higher one may be the true one. Only its likeliest places were calculated, so a lower one may have been missed. Only the nearest neighbours are listed, so longer bonds may be left out.", "The remaining notes are on the crystal's structure and ground state.", "The gap in r²SCAN is typically 20 to 30% too narrow, by our tests."], "caution": "Some of these results are doubtful; see the notes after them.", "structure": {"cell": {"a": 4.487, "c": 8.572}, "sites": [["Al", "4e", 0, 0, 0.336], ["Mo", "2a", 0, 0, 0], ["O", "4f", 0.305, 0.305, 0], ["O", "8j", 0.3019, 0.3019, 0.3338]], "relaxed_in": "r²SCAN", "starting_structure": "a calculated one from the Alexandria database"}, "values": {"host_band_gap_eV": 2.21, "stable_charges": null, "transition_levels": [{"charges": "+6/+5", "above_valence_band_eV": 1.25, "below_conduction_band_eV": 0.96}, {"charges": "+5/+2", "above_valence_band_eV": null, "below_conduction_band_eV": null}, {"charges": "+2/+1", "above_valence_band_eV": null, "below_conduction_band_eV": null}, {"charges": "+1/0", "above_valence_band_eV": null, "below_conduction_band_eV": null}]}, "ground_state": {"method": "r²SCAN", "program": "our DFT code", "energy_above_hull_meV_per_atom": 60, "magnetic_order": "none"}, "notes_on_the_results": {"notes": ["Charges from +6 to 0 were calculated, in a supercell of 90 atoms whose images lie 9.7 Å apart. There, at one mean-value k-point, away from Γ, VASP relaxed 19 defect structures with PBEsol, and then, with r²SCAN, the best at each charge that the defect held. A relaxation stops, often at its first step in the second functional, once it is predicted to gain under 4 meV more in the first or 8 meV in the second, and that gain is counted. One that runs out of steps may have up to 50 meV left. The size correction (after Kumagai and Oba) uses a static permittivity of 25.", "VASP then ran HSE06 on six of the defect's structures and on the perfect cell, with the atoms held. Those are the states that were stable in r²SCAN or might become so, with any other spin that lay lowest in PBEsol but that neither of the two could hold, and the hybrid hasn't tested any other charge. The valence-band top is the perfect cell's highest level, moved by r²SCAN's step from its k-point to the true top, and the gap of 2.2 eV is HSE06's by our DFT code.", "The study in r²SCAN has these doubts. At a charge of +5 the electron settles deeply on Mo, whose empty d levels r²SCAN may put far too low, so that charge's energy and levels aren't settled. The closed shell at a charge of +2 came out unstable beside a stable open one, from whose structure it wasn't started. So a lower form or spin of it may have been missed, and its energy and levels aren't settled. Whether a charge more negative than +5 is stable isn't known, since that turns on an energy that this method can't give. The hybrid ran only on its structures, so a level beside a charge of +2 isn't settled here either.", "As the Fermi level rises through the gap, the defect's charge seems to go from +6 to +5, then +2, then +1, then 0. (+6/+5) lies 1.25 eV above the valence-band top and 0.96 eV below the conduction-band bottom. (+5/+2) isn't settled: at a charge of +4, a further electron may well be held like the one before it, but this method can't show by how much. Whatever that state's energy, the charges +5 and +3 cross 2.04 eV above the valence-band top and 0.17 eV below the conduction-band bottom. The charge of +2 may not be stable at all, since the state at a charge of +4 may lie lower. (+2/+1) isn't settled, and came out 1.94 eV above the valence-band top and 0.27 eV below the conduction-band bottom. (+1/0) isn't settled: at a charge of 0, a further electron may well be held like the one before it, but this method can't show by how much. It isn't known whether the defect can turn negative.", "Counting from the valence-band top, the study from r²SCAN's energies, in the same gap, has (+6/+5) at 1.19 eV; (+5/+4) not settled; (+4/+3) not settled; (+3/+1) not settled; (+1/0) at 2.17 eV. That study's energy at a charge of +5 isn't plain r²SCAN's, whose self-interaction tends to spread a carrier. The trapped electron's energy is taken from its orbital, as calculated in the same structure without that carrier. Not all of that study's levels are settled.", "At a charge of +5, with one unpaired electron and 88% of the atoms' spin on one Mo, it has 4 O at 1.76 to 1.91 Å, and one Al atom has moved 1.9 Å away from it. At a charge of +2, it has 6 O at 1.97 to 2.07 Å. At a charge of +6, it has 4 O at 1.76 to 1.92 Å, and one Al atom has moved 1.9 Å away from it. At a charge of +1, with one unpaired electron and 50% of the atoms' spin on one Mo, it has 6 O at 1.98 to 2.08 Å.", "At a charge of +6, HSE06 leaves a force of 1.2 eV/Å, net of any in the perfect cell, on an atom, so that state might gain up to some tenths of an eV by relaxing. With self-interaction taken out, the study in r²SCAN traps an electron 1.02 eV from the conduction-band bottom, at a charge of +5. Methods can differ by half an eV or more on such a carrier, even on one structure.", "Where Mo has a partly filled d or f shell, its levels are less sure, since its structures and spins come from semilocal functionals, and a hybrid too can misplace such a shell. At a charge of +6 the correction for the cell's size is 4.0 eV. It takes the charge as a point, and hasn't been tested here at so high a charge, so what rests on that state is less sure than usual.", "These further numbers aren't settled. By HSE06's own states, at +6, +5, +3, +2, +1 and 0, (+5/+2) lies 0.28 eV below the conduction-band bottom, and (+1/0) lies 0.18 eV inside the conduction band."], "on_the_method": {"known_error": "This sort of defect wasn't checked systematically, but donors' levels deeper than 0.1 eV were 0.3 eV from measured ones on average, and anion vacancies' 0.5 eV."}}, "run_times": {"this_property": ["Our DFT code, r²SCAN single point (18 atoms, 75 k-points): 9 s on 4 vCPUs (AMD EPYC).", "Our DFT code, HSE06 single point (18 atoms, 108 k-points): 31 s on 16 vCPUs (AMD EPYC).", "Our DFT code, r²SCAN single point with band energies (18 atoms, 128 k-points, bands at 4 k-points): 13 s on 4 vCPUs (Intel Xeon Platinum 8375C).", "Our DFT code, r²SCAN DFPT Γ-point phonons, permittivity and Born charges with their ground state (18 atoms, 128 k-points, further k-points of its own for the field's response): 5 s on one H100 GPU.", "pydefect, finite-size charge corrections, 38 runs: 1 to 6 s each on 4 vCPUs, summing to 1.7 min.", "Its runs, timed or not, include those on the perfect crystal, and the semilocal search for the defect's structures."]}}